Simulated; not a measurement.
{"formula": "SrPtCu", "space_group": "Imma", "property": "electric field gradients and quadrupole couplings", "method": {"name": "r²SCAN", "program": "dft", "known_error": "These runs use's own PAW data, which differ from the ground state's."}, "notes": ["The gradients are for atoms at rest. Vzz is the tensor's principal value of largest size. A coupling is the size of eQVzz/h, for the isotope's tabulated quadrupole moment Q (Stone, IAEA, INDC(NDS)-0833, 2021).", "Spin–orbit coupling is left out, which can move the gradients at and beside Pt. In our tests it moved some heavy elements' by next to nothing, and Bi's in Bi₂Se₃ by over half.", "We haven't compared a gradient at Pt with measurement, so the known error doesn't cover it."], "caution": "Some of these results are doubtful; see the notes after them.", "structure": {"cell": {"a": 5.294, "b": 5.679, "c": 7.621}, "sites": [["Sr", "4e", 0, 0.25, 0.6253], ["Pt", "4a", 0, 0, 0], ["Cu", "4c", 0.25, 0.25, 0.25]], "relaxed_in": "r²SCAN", "starting_structure": "a calculated one from the Alexandria database"}, "values": {"sites": {"Sr": {"Vzz_1e21_V_per_m2": -1.29, "asymmetry": 0.71, "isotope": "87Sr", "quadrupole_coupling_size_MHz": 9.5, "highest_NQR_line_MHz": 1.52}, "Pt": {"Vzz_1e21_V_per_m2": -31.4, "asymmetry": 0.35, "Vzz_axis": "at 42° to its shortest bond (to Cu)"}, "Cu": {"Vzz_1e21_V_per_m2": -5.61, "asymmetry": 0.8, "isotope": "63Cu", "quadrupole_coupling_size_MHz": 29.9, "highest_NQR_line_MHz": 16.4}}}, "ground_state": {"method": "r²SCAN", "program": "dft", "energy_above_hull_meV_per_atom": 52, "magnetic_order": "none"}, "notes_on_the_results": {"notes": ["By Löwdin's projections in the DFT code, Pt's d orbitals hold 9.13 electrons, and dxy + dx²−y² − (dxz + dyz)/2 − dz² is +0.09, with z along the axis of Vzz. These counts move charge from anions to cations, so they compare only between sites with like neighbours, and to about 0.03 electron. A positive imbalance makes Vzz more positive, but uneven p orbitals, which aren't counted, often outweigh it.", "The gradient at Pt is what is left of large parts that cancel.", "At Sr and Cu, a coarser mesh of k-points may change the gradient by up to a quarter, or by 0.04 × 10²¹ V/m² where it is small."]}, "run_times": {"this_property": ["r²SCAN single point with electric field gradients (6 atoms, 3,456 k-points): 59 s on 4 vCPUs (Intel Xeon).", "r²SCAN single point with electric field gradients on a coarser k-mesh as a check (6 atoms, 1,536 k-points): 3.0 min on 4 vCPUs (Intel Xeon).", "r²SCAN single point (6 atoms, 800 k-points): 25 s on 4 vCPUs (AMD EPYC).", "Together these used 18 vCPU-minutes."]}}